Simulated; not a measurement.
{"formula": "ZnCoCr4O8", "space_group": "F-43m", "property": "surface energy and band edges", "of": {"face": "(1 0 0)", "terminations": ["2 O, with Cr2O2 at 0.14 Å beneath it as cut", "Zn, with 2 O at 0.93 Å beneath it as cut"]}, "method": {"name": "r²SCAN+U (U = 2.3 eV on Co and 1 eV on Cr) on a slab", "program": "dft"}, "notes": ["The cut breaks 11.5 Cr–O (1.99 Å) and 5.7 Zn–O (1.97 Å) bonds per nm², for the two new faces together.", "The slab's two sides differ, so its energy and stress are their means, and any pair of numbers is in the order of the terminations.", "With a U, the d or f electrons at a face may have several states, and no other was sought.", "The slab is bare and stoichiometric. A learned potential (PET-OMat) chose its cut.", "The remaining notes are on the crystal's structure and ground state.", "In our tests on oxides, the gap in r²SCAN with a U missed measured ones by 0.5 eV on average, and was about as often too wide as too narrow.", "r²SCAN+U can choose the wrong magnetic order, or give one to a crystal that really has none."], "caution": "Some of these results are doubtful; see the notes after them.", "structure": {"cell": {"a": 8.339}, "sites": [["Zn", "4a", 0, 0, 0], ["Co", "4c", 0.25, 0.25, 0.25], ["Cr", "16e", 0.625, 0.625, 0.625], ["O", "16e", 0.3867, 0.3867, 0.3867], ["O", "16e", 0.8639, 0.8639, 0.8639]], "relaxed_in": "r²SCAN+U (U = 2.3 eV on Co and 1 eV on Cr)", "starting_structure": "a calculated one from the Materials Project", "slab": {"atoms": 140, "thickness_A": 20.8, "surface_cell": {"a": 5.92, "b": 11.79, "gamma": 90.0}}}, "values": {"mean_surface_energy_J_per_m2": null, "ionisation_energy_eV": null, "electron_affinity_eV": null}, "ground_state": {"method": "r²SCAN+U", "program": "dft", "energy_above_hull_meV_per_atom": 1, "magnetic_order": "antiferromagnetic", "kind_of_order_is_decided_in_this_method": false}, "notes_on_the_results": {"notes": ["Those differ slightly, which adds to the error of any difference between the runs, and can by itself fail a check.", "As cut, the slab has an electric field inside, from a polar cut or from charge that passes between its sides, and it wasn't relaxed. Another termination of this face needn't have one. Such a field tilts a slab's levels, and makes its energy depend on its thickness. So its figures are unreliable, and none is given as a value.", "The remaining notes are on the crystal's structure and ground state.", "The magnetic order is undecided, since the lowest states are too close to rank with confidence.", "The gap depends on the order: in r²SCAN+U and on the same k-points, another state, with a net moment of 3.0 μB per formula unit, has a gap that is 0.35 eV narrower.", "In its magnetic order, a distortion strains the crystal by up to 0.5% and shifts atoms by up to 0.02 Å, which is averaged out in the structure that is given."], "on_the_method": {"known_error": "None applies, since it gives no value."}}, "run_times": {"this_property": ["The learned potential PET-OMat, first guess at the structure, which DFT may not use (28 atoms): 9 s on 4 vCPUs (AMD EPYC).", "The learned potential PET-OMat, screening and relaxations of candidate slabs, 8 runs: from 11 s (at most 96 atoms) to 3.6 min (at most 200 atoms, 3 faces) on 16 vCPUs, summing to 13 min.", "r²SCAN+U single point, 31 runs (spin-polarised): from 12 s (28 atoms, 48 k-points) to 13 min (168 atoms, 9 k-points, cell with vacuum) on 16 vCPUs, summing to 2.0 h.", "r²SCAN+U single point, 10 runs (spin-polarised, cell with vacuum): from 22 min (112 atoms, 60 k-points) to 3.2 h (252 atoms, 24 k-points) on 32 vCPUs, summing to 9.1 h.", "r²SCAN+U relaxation in a fixed cell, 9 runs (spin-polarised): from 49 s (28 atoms, 48 k-points, 5 steps) to 25 min (84 atoms, 6 k-points, cell with vacuum, 22 steps) on 16 vCPUs, summing to 88 min.", "r²SCAN+U relaxation in a fixed cell, 2 runs (168 atoms, 9 k-points, spin-polarised, cell with vacuum, 7 steps): 13 to 22 min each on 32 vCPUs.", "r²SCAN+U single point with band energies, 4 runs (spin-polarised, cell with vacuum): from 8.1 min (140 atoms, 8 k-points, bands at 22 k-points) to 25 min (168 atoms, 9 k-points, bands at 14 k-points) on 16 vCPUs, summing to 63 min.", "r²SCAN+U single point with band energies (28 atoms, 24 k-points, bands at 1 k-point, spin-polarised): 54 s on 4 vCPUs (Intel Xeon).", "HSE06 single point with band energies (28 atoms, 24 k-points, bands at 2 k-points, spin-polarised): 60 s on 16 vCPUs (AMD EPYC).", "HSE06 single point, 4 runs (spin-polarised, cell with vacuum): from 2.6 h (84 atoms, 6 k-points) to 14 h (112 atoms, 4 k-points) on 32 vCPUs, summing to 29 h.", "HSE06 single point, with its SCF unconverged, 3 runs (spin-polarised, cell with vacuum): from 14 min (84 atoms, 6 k-points) to 48 min (112 atoms, 4 k-points) on 32 vCPUs, summing to 1.7 h.", "r²SCAN+U single point, with its SCF unconverged (84 atoms, 16 k-points, spin-polarised, cell with vacuum): 2.5 h on 16 vCPUs (AMD EPYC).", "r²SCAN+U single point, with its SCF unconverged (84 atoms, 100 k-points, spin-polarised, cell with vacuum): 15 h on 32 vCPUs (Intel Xeon).", "r²SCAN+U single point, out of memory (84 atoms, 16 k-points, spin-polarised, cell with vacuum): 10 s on 16 vCPUs (Intel Xeon).", "r²SCAN+U single point, out of memory (84 atoms, 100 k-points, spin-polarised, cell with vacuum): 19 s on 32 vCPUs (Intel Xeon).", "r²SCAN+U single point (84 atoms, 16 k-points, spin-polarised, cell with vacuum): 87 min on 16 vCPUs (Intel Xeon).", "r²SCAN+U single point (84 atoms, 100 k-points, spin-polarised, cell with vacuum): 3.6 h on 32 vCPUs (Intel Xeon).", "r²SCAN+U single point, unfinished (252 atoms, 24 k-points, spin-polarised, cell with vacuum): 2.6 h on 32 vCPUs (AMD EPYC).", "Together these used 2116 vCPU-hours.", "These runs were for 12 cuts of its faces together."]}}